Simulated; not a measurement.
{"material": "amorphous HfSiO₄", "defect": "Sn in place of Si", "method": "These results are calculated by density functional theory, in the hybrid HSE06 unless a key names another functional. The film is modelled by 6 periodic cells, with no surface, which were chosen from 8 for a low energy, a wide gap and few dangling bonds. First the learned potential PET-MAD-S 1.6 quenched them from the melt at about 70 K/ps, with springs to keep hot anions from pairing. r²SCAN then aged each by keeping whichever of over 100 local disturbances lowered it, and r²SCAN+rVV10 relaxed it to zero stress. Plain r²SCAN then relaxed its atoms once more. Each site is a random Si atom of a cell. The film only relaxes about the defect, and isn't melted or annealed with it, so an impurity that was there during growth may be bonded otherwise. Our plane-wave PAW DFT code relaxed each charge at fixed volume and spin, first in r²SCAN (500 eV) from distorted starts and from the neighbouring charges' structures, and then in HSE06 (450 eV) from the best of those, at Γ. Spin–orbit coupling and zero-point motion are left out. Charged cells have Kumagai and Oba's correction, and vertical levels that of Gake et al., both in our own code, with the film's dielectric constants from perturbation theory in r²SCAN, at Γ in one to three of its cells.", "known_error": "In our tests, mostly on vacancies, H and main-group guests in oxides and nitrides, a site's thermodynamic level in HSE06 moved by 0.05 eV in VASP at the same structures (root mean square), by 0.2 in a cell four times as large, and by 0.2 with 60% more starts, which moved a mean of six sites by 0.1. Most hardly moved, and a few by 1 eV or more. Those starts moved HSE06's vertical levels by 0.4 eV, and formation energies in both HSE06 and r²SCAN by 0.2, apart from two sites in Si₃N₄. Where we compared them, HSE06's gaps of such cells lay from about 1.5 eV under measured ones (SiO₂ and AlN) to about 1 over (Nb₂O₅), so whether a level near an edge is in a real film's gap isn't settled.", "check_against_measurements": "In HSE06, eleven vertical levels in amorphous oxides were 0.9 eV from measured absorption, photoemission and detrapping energies (root mean square), which misses our bar of 0.6, though an absorption also has the attraction that these leave out. The error in a change was 1.2 eV, against 2.1 for predicting none. HSE06's thermodynamic levels in two silicate glasses failed against redox potentials in melts: under 80% of pairs were in order, and changes were worse than predicting none. A melt compensates each charge and these cells don't, and the errors follow the defect's charge, by about 1 eV for each unit.", "definitions": "A level is the Fermi level at which two relaxed charges are equal in energy, whatever barrier lies between them. A vertical level keeps the atoms of its first charge, and has no attraction between electron and hole. Each method's edges are its own highest filled and lowest empty levels of the same cell with nothing added. They can be tail states, and they and the film's own traps can lie on the miscoordinated atoms that a fast quench leaves. U is the level at which a charge gains an electron less that at which it loses one. It is given only at sites where every carrier is on or beside the defect, and the spin on the Sn changes in both steps with no bond between anions made or broken, so its mean needn't be the difference of the mean levels. A carrier counts as spread if under about half of it lies in a sphere of 15 atoms' volume. So small a cell can't hold a shallow, hydrogen-like state. A state with no unpaired electron is spin-restricted. Each method has its own state of each charge, which is the lowest that it found, except that one with a spread carrier has to be 0.7 eV lower to count, and one with a carrier trapped elsewhere 0.5 eV. Charges that weren't tried can be lower, as the film itself can trap further carriers. A bond is any contact within 0.45 Å of the covalent radii's sum that no third atom bridges at over 80°. Formation energies have the Fermi level at the method's own valence edge, and exchange atoms with grey Sn and Si. They leave out what the glass itself gained, where undoing the defect shows a gain. If the Sn held all the change, its formal valence would be the charge plus 4. An atom's spin or share is that in its Voronoi cell.", "charges_tried": ["+1", "0", "−1", "−2"], "site": "6 of 6", "place_angstrom": [4.55, 4.57, 7.71], "bonds_of_the_Si_that_was_there_in_r2scan": "O at 1.59, O at 1.60, O at 1.64, O at 1.67 Å", "the_host_cells_atoms_by_number_of_bonds_in_r2scan": {"Hf": {"5": 3, "6": 12, "7": 3}, "O": {"2": 36, "3": 36}, "Si": {"4": 18}}, "structure_before_relaxing_made_from_the_r2scan_host": {"lattice_angstrom": [[11.503, -0.005, 0.246], [-0.005, 11.708, -0.087], [0.246, -0.087, 11.244]], "positions_angstrom": {"Hf1": [4.73, 9.12, 5.4], "Hf2": [11.22, 11.03, 1.56], "Hf3": [3.26, 10.63, 8.06], "Hf4": [6.1, 2.56, 10.02], "Hf5": [11.15, 4.14, 5.41], "Hf6": [0.31, 0.24, 9.45], "Hf7": [7.0, 9.18, 3.42], "Hf8": [7.96, 3.81, 1.02], "Hf9": [5.01, 0.48, 4.88], "Hf10": [8.44, 10.36, 5.98], "Hf11": [10.75, 2.57, 1.66], "Hf12": [3.76, 6.9, 3.51], "Hf13": [0.2, 5.58, 2.58], "Hf14": [6.19, 4.19, 4.73], "Hf15": [1.15, 3.53, 7.86], "Hf16": [9.31, 4.44, 9.1], "Hf17": [8.78, 1.14, 3.91], "Hf18": [2.84, 3.65, 4.81], "O19": [5.08, 11.12, 8.54], "O20": [7.39, 2.62, 5.31], "O21": [8.07, 10.08, 10.47], "O22": [9.92, 3.2, 11.4], "O23": [4.56, 1.51, 2.3], "O24": [4.51, 2.45, 4.93], "O25": [8.38, 10.76, 4.04], "O26": [1.13, 10.72, 4.95], "O27": [1.14, 11.14, 7.56], "O28": [5.47, 7.88, 3.83], "O29": [8.85, 7.53, 6.06], "O30": [4.18, 7.17, 1.52], "O31": [2.45, 2.82, 10.64], "O32": [10.13, 10.99, 9.15], "O33": [10.37, 10.15, 6.42], "O34": [10.85, 6.95, 7.58], "O35": [1.98, 6.53, 2.33], "O36": [0.61, 4.25, 0.92], "O37": [5.68, 4.45, 6.58], "O38": [0.27, 2.0, 8.65], "O39": [9.81, 2.66, 5.28], "O40": [4.0, 8.75, 7.37], "O41": [4.64, 1.43, 10.72], "O42": [2.02, 6.72, 7.61], "O43": [6.63, 2.12, 0.71], "O44": [2.31, 2.56, 3.18], "O45": [0.53, 8.11, 9.31], "O46": [8.84, 2.58, 2.45], "O47": [6.76, 9.24, 5.72], "O48": [8.51, 5.93, 8.13], "O49": [2.34, 0.88, 1.07], "O50": [6.34, 3.58, 2.67], "O51": [1.36, 5.11, 4.4], "O52": [9.48, 10.23, 1.32], "O53": [10.56, 0.79, 2.93], "O54": [6.78, 1.02, 3.3], "O55": [6.97, 9.44, 1.51], "O56": [10.72, 6.71, 1.57], "O57": [3.85, 10.98, 6.02], "O58": [3.78, 7.14, 5.62], "O59": [7.65, 5.52, 4.67], "O60": [10.01, 5.72, 10.44], "O61": [7.64, 3.94, 10.27], "O62": [2.98, 5.41, 11.24], "O63": [4.44, 6.16, 8.07], "O64": [8.8, 0.68, 6.1], "O65": [1.87, 8.01, 0.22], "O66": [6.29, 0.24, 6.39], "O67": [1.07, 8.8, 6.71], "O68": [2.98, 0.01, 3.55], "O69": [2.47, 0.39, 9.62], "O70": [3.12, 4.03, 7.05], "O71": [11.27, 0.98, 0.4], "O72": [0.74, 10.19, 10.8], "O73": [3.01, 9.03, 3.99], "O74": [6.84, 1.36, 8.74], "O75": [4.89, 3.74, 9.03], "O76": [7.73, 10.74, 7.99], "O77": [4.26, 5.01, 4.05], "O78": [1.16, 2.95, 5.82], "O79": [8.34, 5.67, 1.42], "O80": [8.46, 7.83, 3.58], "O81": [10.28, 5.95, 4.47], "O82": [1.17, 4.69, 9.47], "O83": [10.96, 4.36, 7.49], "O84": [5.42, 10.47, 3.91], "O85": [8.8, 7.98, 0.19], "O86": [8.98, 8.61, 8.41], "O87": [11.08, 3.72, 3.33], "O88": [8.7, 2.96, 7.78], "O89": [1.09, 10.15, 2.43], "O90": [2.82, 9.36, 9.46], "Si91": [2.98, 1.28, 2.51], "Si92": [8.6, 2.3, 6.36], "Si93": [3.53, 7.18, 7.22], "Si94": [1.56, 8.88, 10.3], "Si95": [0.46, 10.25, 6.33], "Si96": [6.07, 2.03, 2.23], "Si97": [6.41, 0.03, 7.99], "Si98": [2.75, 6.85, 0.89], "Si99": [9.26, 7.24, 7.6], "Si100": [3.07, 1.34, 10.81], "Si101": [0.71, 7.64, 7.78], "Si102": [1.84, 4.31, 10.87], "Si103": [9.43, 6.55, 0.59], "Si104": [8.79, 6.67, 4.64], "Si105": [8.82, 10.08, 9.07], "Si106": [8.27, 9.43, 0.6], "Si107": [2.06, 10.32, 3.7], "Sn108": [4.55, 4.57, 7.71]}}, "gap_in_hse06_ev": 5.85, "gap_in_r2scan_ev": 4.68, "levels": [{"charges": "+1/0", "above_valence_edge_in_hse06_ev": 0.59, "below_conduction_edge_in_hse06_ev": 5.27, "above_valence_edge_in_r2scan_ev": -0.13, "notes_on_hse06": ["Here the spin changes on the atoms beside the Sn, and hardly on the Sn itself."]}, {"charges": "0/−1", "above_valence_edge_in_hse06_ev": 4.18, "below_conduction_edge_in_hse06_ev": 1.68, "above_valence_edge_in_r2scan_ev": 3.15}, {"charges": "−1/−2", "above_valence_edge_in_hse06_ev": 2.72, "below_conduction_edge_in_hse06_ev": 3.13, "above_valence_edge_in_r2scan_ev": 1.96}, {"charges": "0/−2", "above_valence_edge_in_hse06_ev": 3.45, "below_conduction_edge_in_hse06_ev": 2.4, "above_valence_edge_in_r2scan_ev": 2.55}], "vertical_levels": [{"from_charge": "+1", "to_charge": "0", "above_valence_edge_in_hse06_ev": 2.66, "below_conduction_edge_in_hse06_ev": 3.19}, {"from_charge": "−1", "to_charge": "0", "above_valence_edge_in_hse06_ev": 1.08, "below_conduction_edge_in_hse06_ev": 4.78}, {"from_charge": "−1", "to_charge": "−2", "above_valence_edge_in_hse06_ev": 4.47, "below_conduction_edge_in_hse06_ev": 1.39}, {"from_charge": "−2", "to_charge": "−1", "above_valence_edge_in_hse06_ev": 1.37, "below_conduction_edge_in_hse06_ev": 4.49}], "u_by_charge_in_hse06_ev": {"−1": -1.45}, "states_in_hse06": [{"charge": "+1", "unpaired_electrons": 1, "carriers": "on or beside the defect", "lowest_of_the_charges_tried_at_fermi_levels": "below 0.59 eV", "formation_energy_in_r2scan_ev": 5.29, "correction_included_in_hse06_ev": 0.27, "bonds_of_the_added_Sn": "O at 1.88, O at 1.93, O at 1.95, O at 2.10, O at 2.31 Å", "atoms_with_most_spin": [{"atom": "O37", "spin": 0.89, "from_the_added_atom_angstrom": 2.1, "bonds": "Sn at 2.10, Hf at 2.13 Å"}], "other_minima": [{"uncorrected_energy_over_this_in_hse06_ev": -0.36, "unpaired_electrons": 1, "carriers": "some trapped elsewhere in the film"}, {"uncorrected_energy_over_this_in_hse06_ev": 0.45, "unpaired_electrons": 1, "carriers": "some trapped elsewhere in the film"}], "unpaired_electrons_tried_in_either_method": [1], "starts": {"HSE06": 3, "r²SCAN": 11}, "largest_force_ev_per_angstrom": 0.039, "relaxed_positions_of_atoms_that_moved_over_0.15_angstrom": {"Hf3": [3.27, 10.79, 8.07], "Hf4": [6.05, 2.41, 10.22], "Hf5": [11.06, 4.16, 5.22], "Hf8": [7.88, 3.86, 1.15], "Hf10": [8.32, 10.61, 6.01], "Hf11": [10.72, 2.59, 1.46], "Hf13": [0.22, 5.59, 2.42], "Hf14": [6.03, 4.27, 4.77], "Hf15": [0.97, 3.34, 7.58], "Hf16": [9.07, 4.39, 9.34], "Hf17": [8.94, 1.16, 3.87], "Hf18": [2.72, 3.6, 4.68], "O20": [6.99, 2.97, 5.94], "O22": [9.74, 3.2, 11.29], "O23": [4.62, 1.33, 2.46], "O29": [8.87, 7.17, 6.12], "O31": [2.59, 2.71, 11.1], "O32": [10.17, 10.8, 9.2], "O33": [10.25, 10.45, 6.42], "O34": [10.68, 6.88, 7.98], "O36": [0.52, 4.34, 0.61], "O37": [5.52, 4.83, 6.76], "O38": [0.11, 1.93, 8.6], "O39": [9.42, 2.97, 5.1], "O40": [3.54, 8.95, 7.17], "O41": [4.67, 1.15, 10.81], "O42": [1.85, 6.69, 7.23], "O43": [6.62, 2.06, 0.86], "O44": [2.35, 2.48, 3.04], "O45": [0.9, 8.11, 9.21], "O48": [8.31, 5.92, 8.37], "O49": [2.4, 0.59, 1.1], "O51": [1.29, 5.06, 4.27], "O54": [6.86, 1.21, 3.55], "O56": [10.79, 6.84, 1.5], "O57": [3.92, 11.15, 6.05], "O58": [4.01, 7.16, 5.68], "O59": [7.54, 5.5, 4.55], "O61": [7.44, 3.97, 10.45], "O63": [4.14, 6.61, 8.33], "O64": [8.75, 0.94, 6.0], "O65": [2.06, 8.04, 0.18], "O67": [0.6, 8.71, 6.59], "O70": [2.88, 3.81, 6.82], "O74": [6.76, 1.52, 8.68], "O75": [4.76, 3.65, 9.52], "O76": [7.8, 10.92, 8.07], "O78": [0.98, 2.79, 5.58], "O81": [10.23, 5.89, 4.27], "O82": [1.93, 4.33, 9.2], "O83": [11.04, 4.45, 7.22], "O86": [8.78, 8.63, 8.27], "O87": [11.12, 3.7, 3.11], "O88": [8.9, 3.01, 7.85], "O90": [3.06, 9.58, 9.58], "Si91": [3.0, 1.13, 2.51], "Si92": [8.47, 2.52, 6.41], "Si93": [3.34, 7.34, 7.14], "Si94": [1.79, 8.93, 10.27], "Si99": [9.11, 7.14, 7.71], "Si100": [3.09, 1.19, 10.91], "Si102": [2.04, 4.2, 10.83], "Sn108": [3.97, 4.69, 8.18]}}, {"charge": "0", "unpaired_electrons": 0, "lowest_of_the_charges_tried_at_fermi_levels": "above 0.59 eV and below 3.45 eV", "formation_energy_in_r2scan_ev": 5.17, "bonds_of_the_added_Sn": "O at 1.89, O at 1.89, O at 1.94, O at 1.98 Å", "unpaired_electrons_tried_in_either_method": [0], "starts": {"HSE06": 2, "r²SCAN": 13}, "largest_force_ev_per_angstrom": 0.022, "relaxed_positions_of_atoms_that_moved_over_0.15_angstrom": {"Hf10": [8.35, 10.49, 6.02], "Hf15": [1.04, 3.44, 7.75], "O20": [7.24, 2.65, 5.41], "O29": [8.84, 7.3, 6.09], "O31": [2.57, 2.78, 10.97], "O32": [10.15, 10.86, 9.23], "O33": [10.28, 10.3, 6.43], "O34": [10.68, 6.93, 7.9], "O37": [5.85, 4.72, 6.57], "O39": [9.67, 2.8, 5.19], "O40": [3.58, 8.93, 7.19], "O41": [4.67, 1.25, 10.75], "O42": [1.87, 6.67, 7.4], "O45": [0.78, 8.16, 9.27], "O48": [8.34, 5.96, 8.3], "O49": [2.39, 0.7, 1.09], "O57": [3.92, 11.14, 6.03], "O59": [7.68, 5.45, 4.51], "O63": [4.28, 6.61, 8.27], "O65": [2.01, 8.07, 0.22], "O66": [6.42, 0.14, 6.32], "O67": [0.74, 8.71, 6.6], "O70": [2.98, 3.9, 6.95], "O74": [6.61, 1.56, 8.52], "O75": [4.8, 3.8, 9.53], "O76": [7.79, 10.96, 8.07], "O78": [1.06, 2.9, 5.71], "O82": [1.41, 4.47, 9.4], "O86": [8.77, 8.68, 8.28], "O90": [3.0, 9.56, 9.56], "Si93": [3.35, 7.32, 7.18], "Si94": [1.74, 8.95, 10.3], "Si99": [9.11, 7.21, 7.67], "Sn108": [4.51, 4.72, 7.9]}}, {"charge": "−1", "unpaired_electrons": 1, "carriers": "on or beside the defect", "formation_energy_in_r2scan_ev": 8.32, "correction_included_in_hse06_ev": -0.02, "bonds_of_the_added_Sn": "O at 1.92, O at 2.02, O at 2.04, O at 2.33 Å", "atoms_with_most_spin": [{"atom": "Sn108", "spin": 0.51}, {"atom": "O75", "spin": 0.17, "from_the_added_atom_angstrom": 2.3, "bonds": "Hf at 2.05, Hf at 2.16, Sn at 2.33 Å"}, {"atom": "O63", "spin": 0.1, "from_the_added_atom_angstrom": 2.0, "bonds": "Si at 1.60, Sn at 2.02 Å"}], "other_minima": [{"uncorrected_energy_over_this_in_hse06_ev": 0.14, "unpaired_electrons": 1}], "unpaired_electrons_tried_in_either_method": [1], "starts": {"HSE06": 2, "r²SCAN": 18}, "largest_force_ev_per_angstrom": 0.025, "relaxed_positions_of_atoms_that_moved_over_0.15_angstrom": {"Hf1": [4.69, 9.89, 5.27], "Hf3": [3.4, 10.69, 8.32], "Hf4": [6.36, 2.33, 9.68], "Hf7": [7.24, 9.23, 3.57], "Hf8": [7.87, 3.71, 0.93], "Hf9": [5.24, 1.28, 6.03], "Hf10": [8.4, 10.71, 6.08], "Hf12": [3.82, 7.18, 3.5], "Hf14": [6.09, 4.3, 4.54], "Hf16": [9.39, 4.24, 9.17], "Hf17": [8.79, 1.2, 3.76], "Hf18": [2.8, 3.94, 4.88], "O19": [5.28, 10.79, 8.9], "O20": [7.02, 2.42, 5.38], "O21": [8.06, 9.8, 10.47], "O22": [9.87, 3.15, 11.23], "O24": [4.5, 2.81, 5.01], "O25": [8.52, 10.81, 4.07], "O26": [1.07, 10.89, 5.09], "O27": [1.18, 10.91, 7.71], "O28": [5.37, 8.43, 3.82], "O29": [8.86, 7.31, 6.1], "O30": [4.09, 7.34, 1.43], "O31": [2.36, 3.03, 10.11], "O32": [10.19, 10.74, 9.32], "O33": [10.3, 10.35, 6.58], "O34": [10.97, 6.65, 7.53], "O37": [5.91, 4.8, 6.37], "O38": [0.27, 1.83, 8.59], "O39": [9.38, 3.12, 5.21], "O40": [3.85, 9.05, 7.06], "O41": [4.62, 1.88, 10.52], "O42": [2.13, 6.89, 7.66], "O43": [6.59, 2.1, 0.54], "O44": [2.54, 2.88, 3.2], "O46": [8.95, 2.72, 2.36], "O47": [6.77, 9.53, 5.58], "O48": [8.59, 5.67, 8.09], "O49": [2.33, 1.51, 0.96], "O50": [6.36, 3.39, 2.61], "O51": [1.24, 5.22, 4.48], "O54": [7.11, 0.86, 2.8], "O55": [6.95, 9.49, 1.65], "O56": [10.59, 6.44, 1.62], "O57": [3.88, 11.57, 6.56], "O58": [3.51, 7.15, 5.48], "O59": [7.65, 5.52, 4.41], "O60": [9.84, 5.69, 10.45], "O62": [2.87, 5.47, 11.14], "O63": [4.64, 6.63, 7.95], "O64": [8.96, 0.92, 5.91], "O65": [1.64, 7.93, 0.24], "O66": [6.75, 0.17, 6.99], "O67": [0.78, 8.7, 6.52], "O68": [2.46, 0.24, 3.25], "O73": [3.04, 9.49, 4.01], "O74": [7.34, 0.67, 9.49], "O75": [5.37, 2.36, 7.89], "O76": [7.87, 10.18, 8.09], "O77": [4.34, 5.26, 3.9], "O79": [8.11, 5.59, 1.37], "O82": [0.89, 4.8, 9.37], "O83": [10.85, 4.06, 7.52], "O84": [5.35, 11.54, 4.53], "O85": [8.79, 7.92, 0.43], "O86": [9.28, 8.22, 8.61], "O87": [11.23, 3.61, 3.33], "O88": [8.37, 2.82, 7.84], "O89": [0.8, 10.03, 2.61], "O90": [2.87, 9.23, 9.53], "Si91": [3.0, 1.54, 2.46], "Si92": [8.39, 2.42, 6.31], "Si93": [3.55, 7.4, 7.06], "Si96": [6.09, 1.86, 2.08], "Si97": [6.71, -0.41, 8.51], "Si99": [9.37, 6.97, 7.6], "Si100": [3.08, 1.65, 10.67], "Si102": [1.7, 4.43, 10.69], "Si103": [9.29, 6.43, 0.64], "Si105": [9.0, 9.69, 9.18], "Si107": [1.85, 10.55, 3.71], "Sn108": [4.78, 4.62, 7.91]}}, {"charge": "−2", "unpaired_electrons": 0, "carriers": "on or beside the defect", "lowest_of_the_charges_tried_at_fermi_levels": "above 3.45 eV", "formation_energy_in_r2scan_ev": 10.27, "correction_included_in_hse06_ev": 0.23, "bonds_of_the_added_Sn": "O at 1.97, O at 2.02, O at 2.19, Hf at 3.13 Å", "unpaired_electrons_tried_in_either_method": [0, 2], "starts": {"HSE06": 1, "r²SCAN": 32}, "largest_force_ev_per_angstrom": 0.039, "relaxed_positions_of_atoms_that_moved_over_0.15_angstrom": {"Hf1": [4.69, 9.86, 5.26], "Hf3": [3.42, 10.74, 8.29], "Hf4": [6.23, 2.38, 9.64], "Hf7": [7.23, 9.21, 3.57], "Hf8": [7.87, 3.69, 0.9], "Hf9": [5.24, 1.24, 6.02], "Hf10": [8.4, 10.67, 6.07], "Hf12": [3.82, 7.15, 3.5], "Hf14": [6.09, 4.28, 4.61], "Hf16": [9.39, 4.24, 9.16], "Hf17": [8.77, 1.19, 3.74], "Hf18": [2.84, 3.95, 4.96], "O19": [5.31, 10.8, 8.85], "O20": [7.04, 2.41, 5.37], "O21": [8.08, 9.82, 10.5], "O22": [9.89, 3.14, 11.21], "O24": [4.49, 2.76, 4.98], "O26": [1.05, 10.88, 5.07], "O27": [1.19, 10.93, 7.7], "O28": [5.37, 8.38, 3.81], "O29": [8.9, 7.34, 6.13], "O30": [4.1, 7.31, 1.43], "O31": [2.31, 3.03, 10.14], "O32": [10.2, 10.75, 9.33], "O33": [10.31, 10.33, 6.59], "O34": [10.98, 6.67, 7.59], "O37": [5.77, 4.72, 6.41], "O38": [0.28, 1.85, 8.58], "O39": [9.41, 3.07, 5.17], "O40": [3.8, 9.08, 7.05], "O41": [4.57, 1.89, 10.59], "O42": [2.15, 6.9, 7.68], "O43": [6.54, 2.13, 0.54], "O44": [2.52, 2.93, 3.22], "O46": [8.95, 2.7, 2.33], "O47": [6.79, 9.46, 5.59], "O48": [8.6, 5.69, 8.11], "O49": [2.28, 1.52, 1.0], "O50": [6.37, 3.41, 2.62], "O51": [1.25, 5.21, 4.49], "O54": [7.09, 0.87, 2.78], "O55": [6.95, 9.49, 1.66], "O56": [10.58, 6.46, 1.63], "O57": [3.85, 11.53, 6.47], "O58": [3.46, 7.19, 5.46], "O59": [7.66, 5.51, 4.52], "O60": [9.84, 5.68, 10.46], "O61": [7.6, 3.85, 10.13], "O62": [2.85, 5.49, 11.14], "O63": [4.68, 6.74, 7.9], "O64": [8.99, 0.88, 5.89], "O65": [1.68, 7.97, 0.24], "O66": [6.8, 0.12, 6.9], "O67": [0.8, 8.7, 6.53], "O68": [2.47, 0.28, 3.29], "O70": [3.0, 4.13, 7.1], "O73": [3.05, 9.5, 3.98], "O74": [7.32, 0.75, 9.47], "O75": [5.33, 1.97, 7.9], "O76": [7.88, 10.24, 8.11], "O77": [4.35, 5.26, 3.92], "O79": [8.12, 5.55, 1.39], "O82": [0.88, 4.82, 9.37], "O83": [10.87, 4.09, 7.49], "O84": [5.4, 11.46, 4.5], "O85": [8.74, 7.89, 0.43], "O86": [9.27, 8.25, 8.63], "O87": [11.23, 3.61, 3.31], "O88": [8.42, 2.84, 7.79], "O89": [0.83, 10.06, 2.58], "Si91": [2.98, 1.59, 2.5], "Si92": [8.42, 2.39, 6.28], "Si93": [3.55, 7.44, 7.05], "Si96": [6.07, 1.89, 2.08], "Si97": [6.71, -0.32, 8.48], "Si99": [9.38, 6.99, 7.63], "Si100": [3.03, 1.66, 10.71], "Si102": [1.68, 4.45, 10.7], "Si103": [9.29, 6.41, 0.66], "Si105": [8.99, 9.72, 9.19], "Si107": [1.86, 10.57, 3.71], "Sn108": [4.83, 4.74, 8.14]}}]}